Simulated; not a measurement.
{"formula": "Sr4CaO5", "space_group": "I4/m", "property": "pair of antisites", "of": {"defect": "Ca and Sr on each other's sites", "charge": 0}, "method": {"name": "r²SCAN supercell, relaxed in a fixed cell", "program": "dft", "known_error": "It wasn't checked against measurement; in our tests larger cells changed it by up to 0.52 eV, and may change it by more where the two atoms aren't neighbours or leave their sites."}, "notes": ["Two nearby atoms of unlike elements, from among Ca and Sr, were exchanged in a supercell of 80 atoms that repeats every 11.4 Å, and all atoms were relaxed in the fixed cell.", "Only the neutral defect was calculated, though in a crystal with a gap a charged one may cost less.", "The remaining notes are on the crystal's structure and ground state.", "The gap in r²SCAN is typically 20 to 30% too narrow, by our tests."], "values": {"energy_to_exchange_two_nearby_atoms_eV": 0.0}, "structure": {"cell": {"a": 8.044, "c": 5.101}, "sites": [["Sr", "8h", 0.2021, 0.3995, 0], ["Ca", "2a", 0, 0, 0], ["O", "2b", 0, 0, 0.5], ["O", "8h", 0.0952, 0.7102, 0]], "relaxed_in": "r²SCAN", "starting_structure": "a calculated one from the Alexandria database"}, "ground_state": {"method": "r²SCAN", "program": "dft", "energy_above_hull_meV_per_atom": 20, "magnetic_order": "none"}, "notes_on_the_results": {"notes": ["The cheapest pair is Ca–Sr (3.60 Å), whose exchange takes 0.00 eV.", "The mean distance to the atoms that were nearest to each site goes from 2.49 to 2.57 Å with Sr on Ca's site (6 O) and from 2.56 to 2.48 Å with Ca on Sr's site (6 O).", "The crystal's gap in r²SCAN is 3.87 eV, and the swap leaves no level deep in it, and no free electrons or holes.", "A learned potential (PET-OMat) gave DFT its first guesses, and found no other low minimum by pushing the atoms around this pair, leaving aside any in which it goes back. Also relaxed: Ca–Sr (3.59 Å), 0.01 eV higher."]}, "run_times": {"this_property": ["The learned potential PET-OMat, relaxations of a supercell with an antisite pair (80 atoms, 2 defect positions): 19 s on 16 vCPUs (AMD EPYC).", "r²SCAN relaxation in a fixed cell, 3 runs (80 atoms, 9 k-points): from 45 s to 56 s (both of those: 3 steps) on 16 vCPUs (Intel Xeon), summing to 2.5 min.", "r²SCAN single point, 6 runs (80 atoms): from 50 s (16 k-points) to 3.0 min (9 k-points, spin-polarised) on 16 vCPUs (Intel Xeon), summing to 9.3 min.", "r²SCAN single point, 2 runs (10 atoms): 13 s (128 k-points) and 19 s (72 k-points) on 4 vCPUs (Intel Xeon).", "Together these used 3.3 vCPU-hours.", "Its runs, timed or not, include those on the perfect crystal."]}}